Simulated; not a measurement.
{"series": "added Cl (1/6 for each (1×1) cell), on bare (111) faces of the class: group IV", "what_changes": "the material, and with it the slab's cell and thickness", "about": "These values are gathered from the members' own records, and the series may have further members that aren't given here. A pair of members is compared in the methods that have both. The methods disagree on it if two put it in opposite orders, each by more than any stated margin, and it's otherwise too close to tell if one is within that margin. Signs are counted likewise. A percentage is null where the mean size is within the margin. Agreement between methods doesn't show that they're right.", "quantities": [{"quantity": "the mean energy of 1/2 Cl₂(g) → Cl(surface), in eV", "methods_and_checks": ["r²SCAN+rVV10, on the lowest structures that a search on learned potentials and DFT's relaxations found. A mean or a change counts from the starting surface. RPBE, rev-vdW-DF2 and HSE06 are single points on the r²SCAN+rVV10 structures and lattice, and of those only rev-vdW-DF2 has dispersion. The cell keeps the untreated lattice, so a modified layer can be strained. Energies have no zero-point, thermal or spin–orbit terms, and none is a barrier. Against measurements, r²SCAN+rVV10 overbound atoms on metals by a mean 12% of their bonds (28% for halogens), where RPBE erred by 5%, and its shifts of levels were off by 38%. Both missed our marks. No binding energy was checked on a semiconductor."], "members": [{"member": "bare Ge(111), with adatoms and rest atoms (2×2), at 1.2 per nm²", "note": "Back bonds broken in the cell: 6. Added atoms that lie beneath a neighbour: 0. Atoms other than H, N, O, S and halogens that lie over 1.2 Å from the starting places that they best match: 2 Ge (up to 4.0 Å). New bonds among the surface's own atoms: 6 Ge–Ge.", "r²SCAN+rVV10": -2.27, "RPBE": -1.77, "rev-vdW-DF2": -1.99, "HSE06": -2.11}, {"member": "bare Si(111), with adatoms and rest atoms (2×2), at 1.3 per nm²", "note": "Back bonds broken in the cell: 6. Added atoms that lie beneath a neighbour: 0. Atoms other than H, N, O, S and halogens that lie over 1.2 Å from the starting places that they best match: 2 Si (up to 3.8 Å). New bonds among the surface's own atoms: 6 Si–Si.", "r²SCAN+rVV10": -2.92, "RPBE": -2.43, "rev-vdW-DF2": -2.65, "HSE06": -2.78}], "agreement": {"margin": 0.03, "all methods": {"on_each_member's_sign": {"agree": 2, "disagree": 0}, "on_each_pair's_order": {"agree": 1, "disagree": 0}}, "RPBE against r²SCAN+rVV10": {"on_each_member's_sign": {"agree": 2, "disagree": 0}, "on_each_pair's_order": {"agree": 1, "disagree": 0}, "mean_difference": 0.495, "mean_absolute_difference_as_percent_of_the_mean_size": 19.1, "mean_absolute_difference_in_changes_between_members_as_percent_of_their_mean_size": 1.5}, "rev-vdW-DF2 against r²SCAN+rVV10": {"on_each_member's_sign": {"agree": 2, "disagree": 0}, "on_each_pair's_order": {"agree": 1, "disagree": 0}, "mean_difference": 0.275, "mean_absolute_difference_as_percent_of_the_mean_size": 10.6, "mean_absolute_difference_in_changes_between_members_as_percent_of_their_mean_size": 1.5}, "HSE06 against r²SCAN+rVV10": {"on_each_member's_sign": {"agree": 2, "disagree": 0}, "on_each_pair's_order": {"agree": 1, "disagree": 0}, "mean_difference": 0.15, "mean_absolute_difference_as_percent_of_the_mean_size": 5.8, "mean_absolute_difference_in_changes_between_members_as_percent_of_their_mean_size": 3.1}}}, {"quantity": "the rise of the vacuum level over the slab's inside, in eV", "methods_and_checks": ["r²SCAN+rVV10, on the lowest structures that a search on learned potentials and DFT's relaxations found. A mean or a change counts from the starting surface. RPBE, rev-vdW-DF2 and HSE06 are single points on the r²SCAN+rVV10 structures and lattice, and of those only rev-vdW-DF2 has dispersion. The cell keeps the untreated lattice, so a modified layer can be strained. Energies have no zero-point, thermal or spin–orbit terms, and none is a barrier. Against measurements, r²SCAN+rVV10 overbound atoms on metals by a mean 12% of their bonds (28% for halogens), where RPBE erred by 5%, and its shifts of levels were off by 38%. Both missed our marks. No binding energy was checked on a semiconductor. A rebuilt layer's shift of levels depends on the structure that its search ended in, which all the methods share. In 76 such layers a second search moved it by a mean 22% (0.24 eV) in r²SCAN+rVV10, and by up to 2 eV, with a change of sign. It moved 78 plain overlayers' shifts by a mean 4%, and seven of those by 0.05 to 0.5 eV."], "members": [{"member": "bare Ge(111), with adatoms and rest atoms (2×2), at 1.2 per nm²", "r²SCAN+rVV10": 0.25, "RPBE": 0.27, "rev-vdW-DF2": 0.24, "HSE06": 0.28}, {"member": "bare Si(111), with adatoms and rest atoms (2×2), at 1.3 per nm²", "r²SCAN+rVV10": 0.16, "RPBE": 0.18, "rev-vdW-DF2": 0.18, "HSE06": 0.21}], "agreement": {"margin": 0.03, "all methods": {"on_each_member's_sign": {"agree": 2, "disagree": 0}, "on_each_pair's_order": {"agree": 1, "disagree": 0}}, "RPBE against r²SCAN+rVV10": {"on_each_member's_sign": {"agree": 2, "disagree": 0}, "on_each_pair's_order": {"agree": 1, "disagree": 0}, "mean_difference": 0.02, "mean_absolute_difference_as_percent_of_the_mean_size": 9.8, "mean_absolute_difference_in_changes_between_members_as_percent_of_their_mean_size": 0.0}, "rev-vdW-DF2 against r²SCAN+rVV10": {"on_each_member's_sign": {"agree": 2, "disagree": 0}, "on_each_pair's_order": {"agree": 1, "disagree": 0}, "mean_difference": 0.005, "mean_absolute_difference_as_percent_of_the_mean_size": 7.3, "mean_absolute_difference_in_changes_between_members_as_percent_of_their_mean_size": 33.3}, "HSE06 against r²SCAN+rVV10": {"on_each_member's_sign": {"agree": 2, "disagree": 0}, "on_each_pair's_order": {"agree": 1, "disagree": 0}, "mean_difference": 0.04, "mean_absolute_difference_as_percent_of_the_mean_size": 19.5, "mean_absolute_difference_in_changes_between_members_as_percent_of_their_mean_size": 22.2}}}]}